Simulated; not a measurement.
{"formula": "BaRu(BO3)2", "space_group": "R-3c", "property": "band gap and magnetic moments under pressure", "method": {"name": "r²SCAN, from cells of slightly less and more volume with the shape and atoms relaxed, at 0 K", "program": "dft", "known_error": "In our tests of r²SCAN on nine mostly stiff crystals without moments, the gap's dE/d ln V was on average 1.0 eV from the measured one and its dE/dP 7 meV per GPa, though a soft crystal's error per GPa can be many times that, and those tests say nothing of a magnet's slopes."}, "notes": ["The remaining notes are on the crystal's structure and ground state.", "r²SCAN can choose the wrong magnetic order, or give one to a crystal that really has none."], "caution": "Some of these results are doubtful; see the notes after them.", "structure": {"cell": {"a": 5.008, "c": 34.164}, "sites": [["Ba", "6a", 0, 0, 0.25], ["Ru", "6b", 0, 0, 0], ["B", "12c", 0, 0, 0.1356], ["O", "36f", 0.0298, 0.4388, 0.2996]], "relaxed_in": "r²SCAN", "starting_structure": "a calculated one from the Open Quantum Materials Database"}, "values": {"gap_slope_with_pressure_meV_per_GPa": -8.0, "gap_slope_with_log_volume_eV": 0.76, "least_direct_gap_slope_with_log_volume_eV": 0.04, "log_moment_slope_with_log_volume": 0.05, "hydrostatic_bulk_modulus_GPa": 95.4}, "ground_state": {"method": "r²SCAN", "program": "dft", "energy_above_hull_meV_per_atom": 69, "band_gap_eV": 0.33, "magnetic_order": "antiferromagnetic"}, "notes_on_the_results": {"notes": ["With 1% less and more volume (steps of 0.01 in ln V), and the shape and atoms relaxed, in the same magnetic order, the pressure changes by +0.97 and −0.94 GPa, which is a bulk modulus of 95.4 GPa. Each 1% of volume changes a by 0.08% and c by 0.84%.", "The r²SCAN gap changes by −8 meV when squeezed and by +8 meV when stretched, so dE/d ln V is 0.76 eV and dE/dP is −8.0 meV per GPa.", "The least direct gap changes by 0 meV when squeezed and by 0 meV when stretched, so its dE/d ln V is 0.04 eV and its dE/dP is −0.4 meV per GPa.", "The integral of the spin density's size, which is 0.21 μB per atom, changes by −0.05% when squeezed and by +0.05% when stretched, so d ln m/d ln V is 0.05.", "A slope of under 1 eV in the volume is within the method's error, so even its sign is unsure.", "The remaining notes are on the crystal's structure and ground state.", "Without a U, the gap in r²SCAN of a compound with moments on an open d shell can be several times too narrow.", "The ground state leaves out spin–orbit coupling, which is strong on Ru, and can change or remove the moments, and with them the order and any gap."]}, "run_times": {"this_property": ["r²SCAN relaxation in a fixed cell, 5 runs (20 atoms, 200 k-points, spin-polarised): from 19 s (2 steps) to 51 s (5 steps) on 16 vCPUs (Intel Xeon), summing to 2.7 min.", "r²SCAN single point with band energies, 3 runs (20 atoms, 200 k-points, bands at 35 k-points, spin-polarised): 15 to 31 s each on 16 vCPUs (Intel Xeon), summing to 68 s.", "Together these used 62 vCPU-minutes."]}}